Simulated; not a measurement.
{"material": "amorphous SiO₂/largely crystalline HfO₂ with an oxide layer of 75% Sr and 25% Al", "family": "dipole layers between amorphous silica and largely crystalline hafnia", "design": {"dopant": "Al", "codopant": "Sr", "share": 75}, "added_cations_1e14_per_cm2": {"Al": 1.81, "Sr": 5.44}, "method": "Learned potentials made this structure. NEP89 quenched the two films, and PET-MAD relaxed them, and then, with every mass set to 25 u, melted the middle of the stack at 5000 K, held it at 3200 K for 4.5 ps, cooled it to 1400 K in 9 ps and then to 100 K, and relaxed it. r²SCAN at 500 eV (PAW, Γ point, dipole correction) then relaxed it for up to 12 steps, towards 0.12 eV/Å. Atoms tagged 0 stayed where the potentials put them, and those tagged 2 moved as one body. The undoped stacks' and crystalline oxides' values were calculated beforehand in the DFT code, with the same PAW files. A threshold shift is the vacuum step of a blank, which is the same stack with a layer of HfO₂, less this stack's.", "check_against_measurements": "This method missed its check: for six elements, differences between mean shifts were 0.32 V off, where 0.25 was allowed and predicting no change gives 0.44. That supports a large change's direction, and not its size. The other quantities are unchecked. Measured with Al alone, in other stacks: +40 mV for each 10¹⁴/cm² (Suarez-Segovia et al., IEEE Electron Device Letters), and +0.12 V for 0.56 nm of its oxide (Zheng et al., IEEE Transactions on Electron Devices, 2022). Measured with Sr alone, in other stacks: the most negative of five caps of unknown dose (Kirsch et al., Applied Physics Letters, 2008), whose shifts were 0.25 to 0.6 V in size (Sivasubramani et al., VLSI Symposium 2007).", "limits": "There is no silicon channel, gate metal or fixed charge, and the layer was put at the interface by hand. The potentials have no explicit long-range electrostatics. PET-MAD's energies favour large dipoles more than r²SCAN's do, so it probably exaggerates differences between layers. The slab's free faces can set its gap. The melt's height is fixed by an assumed volume for each oxide, which the added thickness mostly repeats.", "note": "This is one small glass. Its step scatters from glass to glass by 0.6 to 1.2 V, depending on the layer, so only the mean of many is a prediction. A state's shares are as the DFT code divides it among the atoms, and another division would give other shares.", "zero_of_the_shifts": "The blank only adds HfO₂ to HfO₂, which should shift nothing, yet its vacuum step lies 0.26 ± 0.05 V from that of the stack with no layer, for an unknown cause. So the zero of these shifts is unsure by about that much, and those from the blank were mostly more negative than the measured ones.", "threshold_shift_of_all_cells_V": {"mean": -0.864, "standard_error": 0.083, "cells": 128, "mean_from_the_stack_with_no_layer": -0.599}, "r2SCAN": {"vacuum_step_hafnia_less_silica_eV": -0.705, "slab_gap_eV": 4.43, "highest_filled_state_shares": {"Si": 0.01, "O": 0.96, "Hf": 0.02, "Sr": 0.01, "Al": 0.0}, "lowest_empty_state_shares": {"Si": 0.0, "O": 0.41, "Hf": 0.59, "Sr": 0.0, "Al": 0.0}, "threshold_shift_V": -1.316, "largest_force_left_eV_per_angstrom": 0.289, "dopants": {"Al": {"effective_coordination_number": 4.43, "oxygen_bond_angstrom": 1.808, "share_of_its_oxygens_on_Si": 0.38, "share_of_its_oxygens_on_Hf": 0.62}, "Sr": {"effective_coordination_number": 5.47, "oxygen_bond_angstrom": 2.541, "share_of_its_oxygens_on_Si": 0.4, "share_of_its_oxygens_on_Hf": 0.7}}, "Si_O_Si_bridges": 43, "oxygens_on_one_Si": 10, "O_O_bonds": 0}, "structure_from_the_learned_potentials": {"cell_angstrom": [10.5, 10.5, 29.0], "elements": "Si O O Si O O Si O O O O O O O O O O O Si Si O Si O O O O Si Si O O Si O O Si Si O Si O Si Si O O O O Si Si O O O O O O O Si Si O O O Si Si Si O O Si O O O Si O O O Si O Hf Hf O Hf O O O Hf O O Hf O O O O O O Hf Hf Hf O O O O Hf O Hf Hf O O Hf Hf O O Hf O Hf Hf O Hf O Hf O Hf O O O O O Hf O O Hf O O O Hf O O O O O O O O O O O Hf O Hf O O Sr Sr O Al O O Sr O Sr O Sr Al O Sr O", "tags": "11011001011100100110111101100100010001010000011110010010001101101000101011122212211221222112121122221112122112222112111122112212112121122122111211111111111111111", "positions_angstrom": [[4.281, 10.113, 11.389], [3.813, 6.752, 9.779], [6.627, 9.704, 5.455], [9.491, 1.872, 11.655], [8.578, 6.092, 12.03], [6.718, 4.893, 7.648], [4.509, 2.993, 8.362], [5.882, 2.925, 9.216], [7.6, 8.615, 7.746], [0.31, 1.077, 12.164], [5.468, 6.21, 11.97], [6.925, 9.322, 10.344], [5.556, 5.339, 5.311], [1.045, 4.351, 5.972], [4.038, 9.722, 9.854], [8.348, 3.036, 8.312], [1.243, 9.675, 5.586], [7.474, 4.519, 10.328], [1.405, 6.189, 11.243], [0.204, 8.68, 6.362], [4.502, 8.576, 11.962], [7.138, 0.081, 11.381], [3.006, 0.421, 11.958], [0.958, 7.291, 10.124], [4.457, 6.346, 7.431], [8.735, 2.418, 12.965], [4.251, 7.004, 11.346], [7.862, 9.688, 6.531], [9.864, 2.401, 6.275], [9.768, 5.23, 9.517], [4.021, 10.445, 8.471], [7.293, 3.114, 5.863], [2.915, 6.08, 5.338], [0.352, 3.975, 9.641], [3.371, 5.82, 8.494], [4.822, 3.277, 6.782], [7.117, 3.914, 8.892], [8.302, 1.069, 10.815], [1.555, 5.878, 6.228], [8.531, 5.776, 10.448], [3.652, 4.265, 8.911], [3.831, 10.454, 5.351], [1.917, 5.953, 7.809], [3.85, 1.557, 8.56], [6.113, 4.17, 6.31], [1.426, 10.404, 12.032], [7.733, 6.918, 9.644], [0.245, 4.828, 14.756], [5.575, 0.591, 11.502], [1.891, 1.73, 6.204], [5.171, 9.845, 7.489], [1.546, 4.757, 10.458], [8.015, 0.734, 7.02], [0.844, 2.901, 6.708], [1.526, 4.46, 15.781], [9.223, 9.119, 5.853], [2.683, 10.059, 7.636], [0.941, 3.118, 8.322], [0.394, 8.718, 9.596], [7.894, 8.483, 9.34], [2.395, 0.167, 6.149], [2.806, 6.607, 12.013], [0.507, 6.162, 12.543], [8.362, 2.306, 6.841], [1.183, 9.78, 10.527], [4.749, 7.971, 5.432], [0.517, 7.113, 5.97], [4.431, 6.442, 5.817], [9.33, 8.887, 9.958], [0.293, 8.938, 7.969], [10.101, 2.957, 10.63], [5.069, 9.499, 5.89], [1.354, 9.624, 13.412], [6.373, 2.349, 19.544], [8.758, 0.507, 17.408], [3.62, 9.027, 21.869], [4.737, 7.279, 22.158], [6.102, 0.276, 23.631], [4.168, 8.087, 15.598], [3.618, 5.533, 21.87], [4.735, 0.278, 22.156], [8.965, 10.342, 15.435], [7.288, 8.155, 15.626], [7.4, 9.022, 23.259], [3.62, 2.03, 21.868], [10.03, 7.183, 19.999], [8.87, 5.525, 21.87], [6.146, 2.022, 21.672], [8.544, 0.272, 23.681], [2.11, 10.031, 19.152], [7.607, 1.262, 14.392], [2.152, 9.026, 23.263], [8.819, 5.642, 19.367], [3.296, 3.78, 23.682], [8.124, 1.716, 18.882], [4.805, 3.816, 20.115], [8.544, 3.77, 23.68], [4.734, 3.781, 22.156], [8.549, 7.274, 23.687], [7.397, 2.021, 23.257], [3.436, 7.158, 17.273], [2.392, 5.836, 16.001], [0.08, 1.26, 17.567], [2.149, 2.028, 23.258], [5.768, 9.189, 16.329], [0.853, 3.778, 23.632], [8.871, 9.022, 21.869], [0.548, 8.843, 19.167], [7.237, 6.994, 19.382], [9.988, 7.274, 22.161], [9.984, 3.773, 22.157], [0.9, 9.017, 21.679], [7.4, 5.523, 23.259], [10.105, 0.145, 20.006], [6.071, 8.869, 19.53], [3.301, 7.28, 23.689], [0.296, 1.974, 19.412], [8.28, 5.131, 14.498], [6.113, 0.382, 15.475], [5.111, 0.249, 19.97], [6.148, 9.02, 21.675], [6.108, 7.274, 23.632], [3.455, 0.856, 18.591], [0.58, 4.084, 17.065], [6.103, 3.777, 23.63], [2.149, 5.529, 23.262], [1.85, 7.383, 18.422], [0.896, 2.022, 21.674], [10.116, 3.888, 19.935], [9.189, 4.225, 16.062], [6.147, 5.524, 21.674], [7.258, 4.261, 19.403], [0.897, 5.522, 21.676], [8.818, 5.54, 17.447], [3.264, 0.581, 16.688], [3.295, 0.28, 23.681], [8.869, 2.021, 21.866], [2.205, 2.389, 19.091], [0.858, 7.273, 23.637], [0.854, 0.278, 23.631], [9.789, 7.517, 14.605], [5.674, 5.565, 19.542], [7.101, 9.717, 17.978], [9.985, 0.272, 22.157], [4.717, 8.691, 18.039], [7.529, 10.178, 12.895], [1.943, 7.506, 14.176], [2.056, 4.921, 19.47], [6.22, 2.57, 14.088], [9.673, 5.972, 13.693], [9.823, 9.005, 17.454], [4.804, 7.311, 20.13], [6.987, 7.772, 13.194], [5.16, 2.091, 18.072], [6.818, 4.243, 12.692], [8.451, 2.311, 16.052], [1.243, 0.927, 15.401], [9.039, 8.555, 15.797], [2.343, 3.195, 15.252], [4.6, 2.431, 15.78], [4.389, 5.619, 18.004]]}, "structure_after_r2SCAN": {"cell_angstrom": [10.5, 10.5, 29.0], "elements": "Si O O Si O O Si O O O O O O O O O O O Si Si O Si O O O O Si Si O O Si O O Si Si O Si O Si Si O O O O Si Si O O O O O O O Si Si O O O Si Si Si O O Si O O O Si O O O Si O Hf Hf O Hf O O O Hf O O Hf O O O O O O Hf Hf Hf O O O O Hf O Hf Hf O O Hf Hf O O Hf O Hf Hf O Hf O Hf O Hf O O O O O Hf O O Hf O O O Hf O O O O O O O O O O O Hf O Hf O O Sr Sr O Al O O Sr O Sr O Sr Al O Sr O", "tags": "11011001011100100110111101100100010001010000011110010010001101101000101011122212211221222112121122221112122112222112111122112212112121122122111211111111111111111", "positions_angstrom": [[4.231, 10.022, 11.405], [3.752, 6.746, 9.778], [6.627, 9.704, 5.455], [9.354, 1.782, 11.603], [8.535, 6.091, 11.941], [6.718, 4.893, 7.648], [4.509, 2.993, 8.362], [5.884, 2.912, 9.201], [7.6, 8.615, 7.746], [0.236, 1.083, 12.108], [5.358, 6.039, 11.915], [6.845, 9.201, 10.289], [5.556, 5.339, 5.311], [1.045, 4.351, 5.972], [3.998, 9.716, 9.851], [8.348, 3.036, 8.312], [1.243, 9.675, 5.586], [7.443, 4.459, 10.35], [1.337, 6.133, 11.242], [0.204, 8.68, 6.362], [4.469, 8.477, 11.935], [7.112, -0.057, 11.321], [2.939, 0.294, 12.006], [0.943, 7.262, 10.122], [4.457, 6.346, 7.431], [8.451, 2.169, 12.872], [4.169, 6.912, 11.356], [7.862, 9.688, 6.531], [9.864, 2.401, 6.275], [9.727, 5.19, 9.47], [4.021, 10.445, 8.471], [7.293, 3.114, 5.863], [2.915, 6.08, 5.338], [0.289, 3.92, 9.65], [3.371, 5.82, 8.494], [4.822, 3.277, 6.782], [7.117, 3.914, 8.892], [8.264, 0.906, 10.687], [1.555, 5.878, 6.228], [8.482, 5.723, 10.398], [3.652, 4.265, 8.911], [3.831, 10.454, 5.351], [1.917, 5.953, 7.809], [3.85, 1.557, 8.56], [6.113, 4.17, 6.31], [1.315, 10.374, 11.981], [7.662, 6.821, 9.554], [-0.097, 4.389, 14.408], [5.552, 0.48, 11.519], [1.891, 1.73, 6.204], [5.171, 9.845, 7.489], [1.483, 4.697, 10.461], [8.015, 0.734, 7.02], [0.844, 2.901, 6.708], [1.143, 4.067, 15.467], [9.223, 9.119, 5.853], [2.683, 10.059, 7.636], [0.941, 3.118, 8.322], [0.358, 8.675, 9.586], [7.854, 8.392, 9.319], [2.395, 0.167, 6.149], [2.723, 6.558, 12.022], [0.418, 6.075, 12.518], [8.362, 2.306, 6.841], [1.122, 9.8, 10.452], [4.749, 7.971, 5.432], [0.517, 7.113, 5.97], [4.431, 6.442, 5.817], [9.289, 8.759, 9.951], [0.293, 8.938, 7.969], [9.966, 2.929, 10.619], [5.069, 9.499, 5.89], [1.077, 9.52, 13.279], [5.509, 1.456, 19.311], [8.3, -0.489, 17.772], [2.858, 8.136, 21.649], [3.976, 6.387, 21.938], [5.341, -0.616, 23.41], [3.893, 7.391, 15.472], [2.857, 4.641, 21.65], [3.974, -0.614, 21.935], [8.379, 9.759, 15.672], [6.917, 7.487, 15.493], [6.639, 8.13, 23.039], [2.858, 1.138, 21.648], [9.397, 6.288, 19.804], [8.109, 4.633, 21.65], [5.385, 1.13, 21.452], [7.784, -0.62, 23.461], [1.268, 9.574, 19.187], [7.265, 0.834, 14.393], [1.391, 8.134, 23.043], [8.123, 4.733, 19.186], [2.534, 2.888, 23.462], [7.189, 0.825, 18.644], [4.066, 2.973, 19.864], [7.783, 2.879, 23.46], [3.973, 2.889, 21.936], [7.788, 6.382, 23.467], [6.636, 1.13, 23.036], [3.007, 6.498, 17.11], [1.935, 5.475, 15.709], [-0.601, 0.663, 17.504], [1.388, 1.137, 23.038], [5.404, 8.54, 16.161], [0.092, 2.887, 23.412], [8.11, 8.13, 21.649], [0.017, 7.949, 19.136], [6.551, 6.117, 19.287], [9.228, 6.382, 21.941], [9.224, 2.882, 21.936], [0.139, 8.125, 21.459], [6.639, 4.631, 23.039], [9.256, -0.748, 19.705], [5.336, 8.016, 19.367], [2.54, 6.389, 23.469], [0.025, 1.035, 19.303], [7.981, 4.941, 14.227], [5.662, -0.344, 15.116], [4.426, -0.561, 19.786], [5.387, 8.128, 21.455], [5.346, 6.382, 23.412], [2.824, -0.077, 18.186], [0.19, 3.729, 16.763], [5.342, 2.885, 23.41], [1.388, 4.637, 23.042], [1.412, 6.728, 18.336], [0.135, 1.13, 21.454], [9.526, 2.948, 19.718], [8.82, 3.881, 15.73], [5.386, 4.632, 21.454], [6.558, 3.38, 19.171], [0.136, 4.631, 21.456], [8.211, 4.87, 17.306], [2.373, -0.236, 16.328], [2.534, -0.612, 23.46], [8.108, 1.129, 21.646], [1.785, 1.631, 18.745], [0.097, 6.381, 23.417], [0.093, -0.614, 23.411], [9.577, 7.197, 14.564], [5.013, 4.693, 19.314], [6.538, 8.743, 17.922], [9.224, -0.619, 21.937], [3.991, 8.255, 17.842], [7.534, 9.953, 12.795], [1.688, 7.472, 14.175], [1.286, 4.176, 19.126], [5.894, 2.149, 14.12], [9.487, 5.734, 13.531], [9.36, 8.114, 17.457], [4.043, 6.461, 19.847], [6.881, 7.556, 13.075], [4.442, 1.121, 17.711], [6.489, 3.882, 12.658], [8.37, 1.994, 15.61], [0.354, 0.728, 15.278], [8.619, 7.953, 15.792], [1.954, 2.773, 15.022], [3.965, 1.533, 15.349], [3.935, 4.884, 17.64]]}, "run_times": ["melt and quench of 2 cells with the learned potential PET-MAD, 64 runs (161 atoms): 2,512 to 5,317 s each on 4 vCPUs (AMD EPYC, Intel Xeon).", "r²SCAN relaxation, 128 runs (161 atoms): 124 to 1,238 s each on 16 vCPUs (AMD EPYC, Intel Xeon).", "HSE06 single point, 4 runs (161 atoms): 548 to 778 s each on 16 vCPUs (AMD EPYC, Intel Xeon)."]}